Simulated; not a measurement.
{"material": "amorphous Al₀.₈Ta₀.₂O₁.₇ on Ga₂AsP", "family": "amorphous insulators on silicon, germanium and other cubic channels", "design": {"channel": "Ga2AsP", "host": "Al", "guest": "Ta", "share": 0.2, "nitrogen": 0}, "what": "one cell of amorphous Al₀.₈Ta₀.₂O₁.₇", "formula": "Al35Ta9O75", "method": "Quenched from the melt with the learned potential PET-MAD, which also gave the vibrations, and relaxed with its cell in r²SCAN (our DFT code). The gap with vibrations is from one snapshot, so its difference from the gap at rest is noisy. A gap is at Γ. It passes over one filled level for every 20 anions, and up to as many empty ones that are spread over fewer than ten atoms. The number of empty levels that are passed over is 3 in r²SCAN, 3 in HSE06, and in dielectric-dependent PBE0 3 at rest and 0 in the snapshot. So those four gaps may not all end on the same level. With no empty level passed over in each, and the same filled ones, the gaps would be 3.94, 5.08, 6.63 and 6.71 eV. Our DFT code is version 0.2.0, and VASP is version 6.6.1, in our patched build r10. PET-MAD gives forces in two ways, as the gradient of its energy and by a quicker direct prediction, which needn't agree with it. This cell was quenched with the gradient, and the glasses in the method's own check against measurements with the direct forces. The optical permittivity is from r²SCAN in VASP.", "check_against_measurements": {"summary": "This method failed its check, against internal photoemission from one group on 12 channels and photoemission from seven groups on silicon. Between channels, a change in the insulator's conduction edge over the channel's valence edge was 0.68 eV off (root mean square), where 0.5 was allowed and predicting no change gives 0.70. A change of insulator was 0.69 eV off for electrons, against 0.64, and 0.87 for holes, against 0.92. Without silica, both were about twice as far off as predicting no change. Against internal photoemission, the conduction edges of insulators other than silica lay 0.5 eV too low on silicon, on average, and 0.5 eV too high on germanium. Barriers for holes were 0.7 eV too high on average, and Al₂O₃'s and HfO₂'s on silicon 0.9 to 2.3 eV too high. Nine of the alloy channels weren't compared, SiGe among them. The channel's gap, which the barrier for electrons subtracts, is unchecked, as are the density, the permittivity and the bonds.", "properties": {}}, "caveats": ["By our own rule, a cell is partly crystallised if its cations' strongest Bragg peak is over half a perfect crystal's. Glassy ones have 0.15 to 0.4 of it, and some lie between.", "The hybrid's gaps of these glasses can miss those of real films by about 2 eV either way. Silica's is 9.9 eV against a measured 8.9 (Afanas'ev and Stesmans, 2000)."], "quench_ps": 13.8, "partly_crystallised": false, "density_g_cm3": 4.352, "optical_permittivity_zz": 3.041, "gap_ev": {"r2scan": 4.393, "hse06": 5.546, "dielectric_dependent_pbe0": 7.096, "dielectric_dependent_pbe0_with_vibrations": 6.706}, "cations": {"Al": {"anions_around": 4.457, "median_bond_angstrom": 1.805}, "Ta": {"anions_around": 6.0, "median_bond_angstrom": 2.021}}, "largest_force_left_ev_angstrom": 0.035, "structure_from_learned_potential": {"lattice_angstrom": [[11.414, 0.0, 0.0], [0.0, 11.414, 0.0], [0.0, 0.0, 11.414]], "sites_fractional": [["O", 0.9863, 0.5532, 0.8721], ["O", 0.6775, 0.1073, 0.7494], ["O", 0.3634, 0.9238, 0.5782], ["O", 0.199, 0.4034, 0.8855], ["O", 0.0411, 0.5978, 0.3205], ["O", 0.9837, 0.3191, 0.5004], ["O", 0.4041, 0.6308, 0.1185], ["Ta", 0.1831, 0.367, 0.0524], ["O", 0.6509, 0.541, 0.1424], ["O", 0.0793, 0.9331, 0.0151], ["O", 0.2644, 0.1301, 0.6808], ["O", 0.469, 0.0177, 0.7628], ["O", 0.2458, 0.3689, 0.576], ["O", 0.0122, 0.7844, 0.8187], ["Al", 0.6658, 0.4842, 0.8714], ["O", 0.1982, 0.0717, 0.9046], ["Al", 0.5674, 0.0786, 0.6542], ["Al", 0.0485, 0.4223, 0.8471], ["O", 0.359, 0.4948, 0.7436], ["Ta", 0.7224, 0.2169, 0.8595], ["O", 0.9392, 0.7065, 0.0615], ["Al", 0.7482, 0.1956, 0.2527], ["Ta", 0.3331, 0.2355, 0.5339], ["Al", 0.3734, 0.4208, 0.8787], ["Al", 0.0953, 0.4054, 0.5769], ["O", 0.3958, 0.539, 0.4884], ["Al", 0.026, 0.6792, 0.9371], ["O", 0.0792, 0.3554, 0.2054], ["O", 0.3807, 0.8803, 0.3362], ["Al", 0.92, 0.0716, 0.7091], ["Al", 0.6691, 0.7211, 0.8572], ["Al", 0.1092, 0.9805, 0.3082], ["O", 0.1778, 0.7249, 0.9612], ["O", 0.518, 0.7808, 0.8651], ["Ta", 0.1365, 0.8975, 0.8564], ["O", 0.6296, 0.2375, 0.3464], ["Al", 0.9347, 0.0274, 0.9934], ["O", 0.2187, 0.1409, 0.4732], ["O", 0.3394, 0.4279, 0.0419], ["O", 0.1447, 0.5368, 0.1039], ["Al", 0.162, 0.0374, 0.5806], ["O", 0.589, 0.2015, 0.9459], ["Al", 0.6707, 0.4014, 0.6155], ["O", 0.8103, 0.7393, 0.6367], ["O", 0.4971, 0.4484, 0.2913], ["Al", 0.7243, 0.8806, 0.5693], ["O", 0.6142, 0.9486, 0.994], ["O", 0.6731, 0.115, 0.1488], ["O", 0.6459, 0.3641, 0.7621], ["Al", 0.2437, 0.6559, 0.0859], ["Al", 0.1325, 0.7151, 0.3352], ["O", 0.7882, 0.7247, 0.2155], ["Al", 0.2918, 0.8561, 0.4608], ["Al", 0.4918, 0.2785, 0.2845], ["O", 0.1324, 0.5525, 0.5924], ["O", 0.5304, 0.6859, 0.3235], ["O", 0.5207, 0.4723, 0.94], ["O", 0.407, 0.8669, 0.1203], ["Al", 0.0267, 0.5072, 0.205], ["O", 0.4861, 0.1955, 0.595], ["O", 0.3845, 0.278, 0.3898], ["Al", 0.6673, 0.7759, 0.3066], ["Al", 0.8863, 0.3323, 0.6348], ["O", 0.0119, 0.0949, 0.5799], ["O", 0.161, 0.9396, 0.4479], ["O", 0.9803, 0.0064, 0.8386], ["O", 0.7735, 0.8266, 0.8605], ["Al", 0.3739, 0.9914, 0.2282], ["Al", 0.5227, 0.5504, 0.4061], ["O", 0.5854, 0.8438, 0.6479], ["O", 0.4141, 0.0672, 0.9914], ["O", 0.8603, 0.2698, 0.1789], ["O", 0.2312, 0.7177, 0.4558], ["O", 0.4504, 0.1224, 0.2165], ["Ta", 0.5054, 0.4847, 0.1163], ["O", 0.8228, 0.1307, 0.9563], ["Al", 0.0067, 0.2184, 0.2025], ["O", 0.0378, 0.1221, 0.3214], ["Al", 0.8741, 0.8259, 0.7502], ["O", 0.2202, 0.0101, 0.2004], ["O", 0.8887, 0.4959, 0.1338], ["Ta", 0.4343, 0.846, 0.7057], ["O", 0.3458, 0.7132, 0.6741], ["O", 0.8142, 0.4719, 0.6359], ["O", 0.0207, 0.122, 0.0879], ["Ta", 0.3399, 0.1173, 0.8277], ["O", 0.6313, 0.5263, 0.5223], ["Al", 0.7009, 0.966, 0.1207], ["O", 0.0147, 0.3444, 0.9829], ["O", 0.7223, 0.8077, 0.4395], ["Al", 0.7924, 0.6168, 0.0977], ["O", 0.8706, 0.2155, 0.7365], ["Al", 0.1641, 0.0694, 0.062], ["O", 0.843, 0.9488, 0.6548], ["O", 0.3211, 0.8908, 0.8538], ["O", 0.1475, 0.9345, 0.6978], ["O", 0.8253, 0.1447, 0.385], ["O", 0.3815, 0.2678, 0.8465], ["O", 0.2445, 0.7257, 0.2245], ["O", 0.6511, 0.0323, 0.5311], ["Al", 0.4053, 0.7495, 0.2396], ["Al", 0.8744, 0.366, 0.0504], ["Al", 0.7398, 0.6081, 0.6253], ["Al", 0.6946, 0.1654, 0.4694], ["O", 0.0346, 0.8439, 0.2746], ["Al", 0.9679, 0.1707, 0.4516], ["O", 0.6208, 0.8904, 0.2221], ["O", 0.5216, 0.3109, 0.1335], ["Ta", 0.4632, 0.9058, 0.9704], ["O", 0.7222, 0.6145, 0.9571], ["O", 0.7675, 0.3774, 0.943], ["O", 0.2269, 0.2152, 0.0806], ["Ta", 0.2955, 0.5662, 0.6108], ["Al", 0.53, 0.1618, 0.0807], ["O", 0.0237, 0.3718, 0.707], ["O", 0.7416, 0.2806, 0.5563], ["Al", 0.9165, 0.8105, 0.1726], ["O", 0.6531, 0.6012, 0.7552], ["O", 0.8545, 0.9406, 0.1071]]}, "structure_after_r2scan": {"lattice_angstrom": [[11.32, 0.1, -0.528], [0.1, 11.304, 0.27], [-0.528, 0.27, 11.282]], "sites_fractional": [["O", 0.9689, 0.5627, 0.8672], ["O", 0.6424, 0.1232, 0.7289], ["O", 0.406, 0.9547, 0.5779], ["O", 0.1887, 0.4077, 0.8838], ["O", 0.0628, 0.5758, 0.3329], ["O", 0.9729, 0.3262, 0.4962], ["O", 0.4227, 0.648, 0.1042], ["Ta", 0.1793, 0.366, 0.0526], ["O", 0.6607, 0.5358, 0.1608], ["O", 0.1024, 0.9283, 0.0237], ["O", 0.2667, 0.1425, 0.6784], ["O", 0.4622, 0.0223, 0.7714], ["O", 0.2355, 0.3898, 0.5628], ["O", 0.0234, 0.7862, 0.8131], ["Al", 0.6561, 0.4846, 0.8732], ["O", 0.2175, 0.064, 0.9099], ["Al", 0.5272, 0.0661, 0.6263], ["Al", 0.0351, 0.4338, 0.8404], ["O", 0.3405, 0.5286, 0.7482], ["Ta", 0.7082, 0.2161, 0.8412], ["O", 0.9432, 0.7019, 0.072], ["Al", 0.7508, 0.1937, 0.2582], ["Ta", 0.3061, 0.2511, 0.514], ["Al", 0.3591, 0.4369, 0.8793], ["Al", 0.0822, 0.4212, 0.5717], ["O", 0.3874, 0.5322, 0.4898], ["Al", 0.0179, 0.6816, 0.9419], ["O", 0.084, 0.3343, 0.2061], ["O", 0.3863, 0.8729, 0.3496], ["Al", 0.9195, 0.0692, 0.7091], ["Al", 0.6815, 0.722, 0.8595], ["Al", 0.1147, 0.9729, 0.3229], ["O", 0.1772, 0.7129, 0.9662], ["O", 0.5337, 0.7727, 0.8808], ["Ta", 0.1586, 0.8846, 0.87], ["O", 0.6274, 0.2387, 0.3373], ["Al", 0.9606, 0.0185, 0.9848], ["O", 0.1637, 0.1732, 0.4763], ["O", 0.3259, 0.4648, 0.0404], ["O", 0.1393, 0.5268, 0.1122], ["Al", 0.1647, 0.0423, 0.5953], ["O", 0.6038, 0.1923, 0.9537], ["Al", 0.6605, 0.4, 0.615], ["O", 0.8028, 0.739, 0.6229], ["O", 0.4842, 0.444, 0.2885], ["Al", 0.71, 0.8876, 0.5603], ["O", 0.6343, 0.9357, 0.99], ["O", 0.6779, 0.0996, 0.1588], ["O", 0.6242, 0.3662, 0.7585], ["Al", 0.2595, 0.627, 0.0853], ["Al", 0.1493, 0.6996, 0.3269], ["O", 0.7901, 0.731, 0.2172], ["Al", 0.3174, 0.8545, 0.4871], ["Al", 0.4762, 0.2722, 0.2792], ["O", 0.1187, 0.5691, 0.5915], ["O", 0.5316, 0.6775, 0.3301], ["O", 0.5164, 0.4745, 0.9422], ["O", 0.3582, 0.8897, 0.1235], ["Al", 0.037, 0.489, 0.2164], ["O", 0.4615, 0.2057, 0.5765], ["O", 0.3505, 0.275, 0.3622], ["Al", 0.6589, 0.7684, 0.2929], ["Al", 0.8808, 0.329, 0.6285], ["O", 0.0103, 0.0887, 0.5911], ["O", 0.1857, 0.9502, 0.4683], ["O", 0.9992, 0.0065, 0.8365], ["O", 0.8011, 0.8103, 0.8621], ["Al", 0.3693, 0.9923, 0.2425], ["Al", 0.5074, 0.5446, 0.4063], ["O", 0.598, 0.8498, 0.6731], ["O", 0.4387, 0.0552, 0.9967], ["O", 0.8587, 0.2552, 0.1686], ["O", 0.2355, 0.7217, 0.4599], ["O", 0.4543, 0.1173, 0.2233], ["Ta", 0.511, 0.4908, 0.1181], ["O", 0.8195, 0.1033, 0.9453], ["Al", 0.0075, 0.1993, 0.1959], ["O", 0.0174, 0.0987, 0.3181], ["Al", 0.8782, 0.8185, 0.7398], ["O", 0.216, 0.0289, 0.2244], ["O", 0.8921, 0.4868, 0.1438], ["Ta", 0.4475, 0.8521, 0.7315], ["O", 0.3572, 0.7445, 0.6399], ["O", 0.8063, 0.466, 0.6497], ["O", 0.0358, 0.1282, 0.0704], ["Ta", 0.3492, 0.1262, 0.8375], ["O", 0.6234, 0.5296, 0.524], ["Al", 0.7438, 0.0212, 0.051], ["O", 0.0101, 0.3508, 0.9787], ["O", 0.7023, 0.8402, 0.4168], ["Al", 0.7954, 0.614, 0.11], ["O", 0.8633, 0.2108, 0.7388], ["Al", 0.1822, 0.0689, 0.0663], ["O", 0.8341, 0.9515, 0.6535], ["O", 0.3415, 0.8628, 0.881], ["O", 0.1797, 0.9288, 0.7108], ["O", 0.8289, 0.1507, 0.3995], ["O", 0.3804, 0.2812, 0.8572], ["O", 0.2629, 0.6931, 0.2282], ["O", 0.6334, 0.0366, 0.5221], ["Al", 0.4126, 0.7594, 0.2339], ["Al", 0.8749, 0.3676, 0.0495], ["Al", 0.734, 0.6054, 0.6299], ["Al", 0.6951, 0.1663, 0.4702], ["O", 0.0513, 0.8324, 0.2809], ["Al", 0.9878, 0.1733, 0.4537], ["O", 0.5582, 0.8271, 0.1717], ["O", 0.5089, 0.31, 0.1267], ["Ta", 0.4852, 0.8812, 0.0127], ["O", 0.7209, 0.6069, 0.9672], ["O", 0.7641, 0.3717, 0.9356], ["O", 0.2484, 0.218, 0.0757], ["Ta", 0.2836, 0.5876, 0.5944], ["Al", 0.5305, 0.1577, 0.0864], ["O", 0.0205, 0.3752, 0.7025], ["O", 0.7315, 0.2856, 0.5546], ["Al", 0.9221, 0.8085, 0.1764], ["O", 0.6538, 0.6048, 0.7568], ["O", 0.8782, 0.9449, 0.1024]]}, "run_times": ["r²SCAN and HSE06 on the channel's crystal in our DFT code (8 atoms): 49 s on 16 vCPUs (AMD EPYC).", "melt and quench of the insulator on the channel with PET-MAD, 10 runs (235 atoms): 700 to 1,373 s each on 16 vCPUs (AMD EPYC, Intel Xeon).", "r²SCAN relaxation of the stack in our DFT code, 10 runs (235 atoms): 227 to 734 s each on 16 vCPUs (Intel Xeon).", "melt, quench and vibrations of the glass with PET-MAD, on its energy's gradient, 6 runs (119 atoms): 4,141 to 4,448 s each on 4 vCPUs (AMD EPYC).", "r²SCAN relaxation of the glass in our DFT code, 6 runs (119 atoms): 109 to 292 s each on 16 vCPUs (AMD EPYC).", "levels of the glass in our DFT code, once with HSE06 and twice with dielectric-dependent PBE0, 6 runs (119 atoms): 168 to 453 s each on 16 vCPUs (AMD EPYC, Intel Xeon)."]}